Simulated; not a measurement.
{"formula": "AgGaTe2", "space_group": "I-42d", "property": "sound speeds, the Debye temperature, and rough estimates of the thermal conductivity", "method": {"name": "Christoffel's equation for sound, starting from the crystal as relaxed in revTPSS", "program": "VASP 6.6.1", "run_in": "revTPSS", "by_quantity": ["Debye temperature, longitudinal speed of sound, transverse speed of sound: revTPSS, from the elastic constants"], "in_general": "The elastic constants, from strained cells in the ground state's own method, give the speeds and the Debye temperature. Cahill's model gives the conductivity of a glass, and Slack's formula a rough one for the crystal, with no scattering calculated and the anharmonicity guessed from Poisson's ratio. In our test on 51 measured crystals, with r²SCAN's elastic constants, Slack's was typically off by a factor of 2.6, either way. The ground state's own program gives the stresses. Our own scripts fit the elastic constants to them, and apply the published formulas."}, "structure": {"cell": {"a": 6.345, "c": 12.109}, "sites": [["Ag", "4a", 0, 0, 0], ["Ga", "4b", 0, 0, 0.5], ["Te", "8d", 0.2665, 0.25, 0.125]], "relaxed_in": "revTPSS", "starting_structure": "a measured one from the Crystallography Open Database"}, "values": {"longitudinal_sound_speed_of_a_polycrystal_in_km/s": 3.35, "shear_sound_speed_of_a_polycrystal_in_km/s": 1.65, "Debye_mean_of_the_sound_speeds_in_km/s": 1.83, "highest_sound_speed_in_any_direction_in_km/s": 3.54, "lowest_sound_speed_in_any_direction_in_km/s": 1.28, "acoustic_impedance_of_a_polycrystal_in_MRayl": 19.7, "Debye_temperature_from_the_elastic_constants_in_K": 175, "least_lattice_thermal_conductivity_at_300_K_by_Cahill's_model_in_W/(m_K)": 0.37, "lattice_thermal_conductivity_at_300_K_by_Slack's_formula_in_W/(m_K)": 1.1}, "notes_on_the_results": {"notes": ["Sound, from the elastic constants by VASP's revTPSS: in a polycrystal 3.35 km/s lengthwise and 1.65 in shear, from a bulk modulus of 44.7 GPa, a shear modulus of 16.0 GPa and a density of 5.90 g/cm³. Its acoustic impedance is 19.7 MRayl.", "The three waves' speeds in km/s are 3.18, 1.97 and 1.90 along a; 3.05, 1.90 and 1.90 along c. Over all directions they range from 1.28 to 3.54.", "Debye temperature: 175 K, from a mean speed of 1.83 km/s, which is over the single crystal's directions and weights the slowest waves most.", "Cahill's model gives 0.37 W/(m K) at 300 K for the conductivity that its lattice would have as a glass, which is roughly the least that it could have.", "Slack's formula gives 1.1 W/(m K) at 300 K, for 8 atoms in the primitive cell and a Grüneisen parameter of 2.05, which is only guessed from Poisson's ratio, 0.34. No scattering of phonons was calculated."]}, "run_times": {"this_calculation": ["The learned potential PET-OMat, finite-difference Hessian to precondition DFT's relaxation, 5 runs (8 atoms): 10 to 12 s each on 4 vCPUs, summing to 55 s.", "VASP, revTPSS relaxation in a fixed cell for the elastic constants, 4 runs (8 atoms, 11×11×11 k-mesh, 3 steps): 14 to 30 min each on 32 vCPUs (AMD EPYC), summing to 84 min.", "VASP, revTPSS relaxation in a fixed cell for the elastic constants (8 atoms, 11×11×11 k-mesh, 2 steps): 6.1 min on 16 vCPUs (AMD EPYC).", "VASP, revTPSS single point for the elastic constants (8 atoms, 11×11×11 k-mesh): 5.5 min on 16 vCPUs (AMD EPYC).", "Together these used 48 vCPU-hours."]}}